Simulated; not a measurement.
{"formula": "BaZr(PO4)2", "space_group": "C2/m", "property": "spin–orbit splittings at the band edges", "method": {"name": "r²SCAN with spin–orbit coupling", "program": "dft", "known_error": "In our tests on 11 semiconductors with no atom heavier than tellurium, r²SCAN's split-off energies were typically 5% under the measured ones (in Carrier and Wei, arXiv:cond-mat/0403409), while its gaps are usually too narrow, and its spin splittings have had only one test against measurement (Sakano et al., arXiv:1205.3005)."}, "notes": ["The bands, and so the gap, were made self-consistent with spin–orbit coupling, with no atom moved.", "The crystal has an inversion, which with time reversal keeps every level twofold, so no band's spins are split.", "Coordinates of k are in the reciprocal axes of the conventional cell.", "The remaining notes are on the crystal's structure and ground state.", "The gap in r²SCAN is typically 20 to 30% too narrow, by our tests."], "values": {"r²SCAN_gap_without_the_coupling_eV": 4.97, "r²SCAN_gap_with_the_coupling_eV": 4.97, "valence_top_at": "near k = (0.15, 0, −0.39)", "conduction_bottom_at": "Γ", "valence_spin_splitting_meV": 0, "valence_spin_splitting_coefficient_α_eV_Å": 0, "conduction_spin_splitting_meV": 0, "conduction_spin_splitting_coefficient_α_eV_Å": 0}, "structure": {"cell": {"a": 8.565, "b": 5.334, "c": 7.911, "beta": 93.41}, "sites": [["Ba", "2a", 0, 0, 0], ["Zr", "2c", 0, 0, 0.5], ["P", "4i", 0.3638, 0, 0.7209], ["O", "4i", 0.2287, 0, 0.5846], ["O", "4i", 0.3124, 0, 0.9002], ["O", "8j", 0.0351, 0.2645, 0.3093]], "relaxed_in": "r²SCAN", "starting_structure": "a calculated one from the Materials Project"}, "ground_state": {"method": "r²SCAN", "program": "dft", "energy_above_hull_meV_per_atom": 0, "magnetic_order": "none"}, "notes_on_the_results": {"notes": ["Without the coupling, neither edge is a threefold level that lies clear of the other bands, so no split-off energy is given."]}, "run_times": {"this_property": ["r²SCAN+SOC single point with band energies (12 atoms, 48 k-points, with a search for the band edges): 3.7 min on 16 vCPUs (AMD EPYC)."]}}